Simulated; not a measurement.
{"material": "amorphous Sn₄₆Zn₂₈W₁₇Si₉ oxide", "family": "amorphous oxide semiconductors", "design": {"base": "Sn", "second": "Zn", "second_percent": 28, "third": "W", "third_percent": 17, "fourth": "Si", "fourth_percent": 9}, "nominal_atomic_percent": {"O": 65.4, "Si": 3.11, "Sn": 15.92, "W": 5.88, "Zn": 9.69}, "method": "One cell of this glass, which learned potentials quenched from the melt and DFT then relaxed. One cell's values scatter about the glass's. Springs kept the hot anions from pairing. So fast a quench leaves more disorder than a real glass has, and the composition may really crystallise or unmix. VASP then calculated the cells in r²SCAN+rVV10 at one k-point, without spin. A cell counts as relaxed if no force is over 0.15 eV/Å. A learned potential proposes how the ions follow a strain or a field, and directions in which it slides are pinned. That can leave one cell's modulus a fifth too high. The moduli are Voigt's averages, an upper bound. Neighbours are counted within 1.32 times the cation's usual distance to its three nearest anions, and their means are over the cations. The mean bond length averages each kind of bond's median. The formation energy is from the elements' crystals and molecules, whose runs had their own cutoff and k-meshes, with no correction. The electrons' responses are plain r²SCAN's. ε∞ is from our DFT code, by perturbation theory on a 3×3×3 mesh, with the cells as VASP had relaxed them. The ions' part of κ is VASP's, with Born charges from a finite field at one k-point. The spectrum is VASP's, of independent electrons on a 3×3×3 mesh, with the empty bands raised by HSE06's shift. Tauc's line is fitted where α is 30,000 to 200,000 per cm, and no gap is given where it ends well below the cells' lowest transitions. The index is at 633 nm, from our DFT code's ε∞, with that spectrum's dispersion.", "check_against_measurements": {"summary": "Against measurements on dense films and bulk glasses of oxides and oxynitrides, this method's mean error, and its root-mean-square error in a change, were: density 1% low and 5% (45 cases); Young's modulus 18% low and 21% (29 cases); index 1% high and 3% (34 cases); dielectric constant κ 3% low and 37% (76 cases); Tauc gap 13% low and 23% (31 cases, and 1 with no value). Over amorphous materials of all sorts, they were 1% high and 2% for 50 bond lengths, and 1% high and 13% for 53 coordination numbers. No formation energy or thermal conductivity was compared. Those cases had ε∞ from VASP's finite field at one k-point, so the index and κ with our DFT code's ε∞ haven't been compared with measurements.", "properties": {"density": {"bar": "met", "least_change_taken_as_resolved": "12%"}, "Young's modulus": {"bar": "missed, with an error in a change of 21% (23% among films), against a bar of 11% and 64% for predicting no change", "least_change_taken_as_resolved": "26%"}, "refractive index": {"bar": "missed, with an error in a change of 4.1% among films, against a bar of 3.5% and 19% for predicting no change", "least_change_taken_as_resolved": "7%"}, "dielectric constant κ": {"bar": "missed, with an error in a change of 37% (45% among films), against a bar of 15% and 90% for predicting no change", "least_change_taken_as_resolved": "57%"}, "mean bond length": {"bar": "missed, with an error in a change of 2.7% among films, against a bar of 2% and 22% for predicting no change", "least_change_taken_as_resolved": "4%"}, "mean coordination number": {"bar": "missed, with an error in a change of 13% (15% among films), against a bar of 10% and 69% for predicting no change", "least_change_taken_as_resolved": "17%"}}}, "atoms_in_the_cell": {"O": 66, "Si": 3, "Sn": 16, "W": 6, "Zn": 10}, "density_g_per_cm3": 5.8, "youngs_modulus_gpa": 84.231, "mean_coordination": 4.943, "mean_bond_length_angstrom": 1.968, "formation_energy_ev_per_atom": -1.921, "static_dielectric_constant": 11.321, "refractive_index": 1.974, "tauc_gap_ev": 3.473, "bulk_modulus_gpa": 70.196, "shear_modulus_gpa": 32.396, "electronic_dielectric_constant": 3.739, "hse06_gap_between_levels_at_gamma_ev": 3.374, "failures": [], "structure_from_the_learned_potential": {"cubic_cell_side_angstrom": 11.167, "positions_angstrom": {"O": [[9.278, 10.168, 10.548], [1.2, 2.8, 3.12], [6.882, 3.381, 7.7], [8.611, 0.734, 8.003], [5.246, 7.945, 9.094], [2.443, 1.137, 9.089], [9.011, 9.782, 5.353], [2.143, 6.672, 5.174], [9.265, 5.719, 7.976], [1.728, 7.248, 1.256], [4.444, 2.445, 7.706], [0.098, 5.55, 10.109], [6.84, 6.861, 7.062], [7.003, 3.159, 4.711], [2.291, 10.09, 1.651], [3.745, 9.584, 3.921], [4.144, 2.813, 10.432], [2.239, 4.112, 8.718], [3.043, 6.301, 7.532], [1.173, 3.219, 0.018], [5.179, 4.989, 5.554], [0.91, 8.801, 4.013], [0.855, 0.672, 0.332], [8.311, 1.357, 0.188], [7.405, 6.755, 9.726], [6.779, 0.737, 5.395], [2.567, 3.479, 5.783], [2.958, 0.784, 3.99], [11.145, 4.812, 6.109], [8.702, 8.596, 8.292], [6.717, 3.633, 10.332], [6.155, 1.168, 9.324], [9.043, 8.308, 2.778], [10.828, 7.58, 6.193], [4.837, 4.872, 8.78], [5.042, 5.108, 0.817], [0.05, 10.53, 8.055], [4.68, 7.935, 0.519], [7.126, 2.846, 2.038], [10.769, 10.066, 1.858], [0.364, 2.457, 7.92], [6.404, 9.52, 7.181], [9.444, 3.701, 9.826], [3.538, 1.681, 1.482], [4.914, 10.559, 0.683], [0.785, 9.35, 10.73], [3.442, 9.785, 9.633], [2.433, 9.364, 6.656], [8.499, 0.764, 3.274], [6.648, 9.746, 9.929], [8.759, 5.944, 4.997], [2.537, 4.55, 1.599], [10.213, 3.517, 1.527], [0.756, 7.863, 8.642], [9.556, 2.026, 5.829], [6.537, 5.559, 3.339], [2.9, 6.24, 10.187], [0.12, 11.028, 4.887], [5.746, 0.514, 2.989], [4.745, 3.447, 3.468], [6.508, 8.437, 4.235], [0.417, 5.504, 2.937], [9.968, 7.66, 10.705], [1.783, 0.742, 6.536], [3.63, 6.713, 3.004], [8.31, 5.285, 0.567]], "Si": [[5.882, 4.405, 4.206], [0.904, 10.326, 0.869], [3.289, 5.4, 8.874]], "Sn": [[3.504, 6.297, 0.981], [7.085, 9.907, 5.391], [7.781, 2.007, 6.639], [3.863, 11.041, 2.42], [1.599, 7.587, 6.879], [9.259, 5.896, 10.039], [7.918, 0.237, 9.829], [2.439, 2.43, 7.456], [8.455, 3.27, 0.437], [10.213, 9.663, 3.779], [10.433, 9.139, 9.278], [0.25, 3.7, 9.466], [2.103, 10.436, 4.962], [2.463, 1.671, 10.978], [1.645, 7.109, 3.267], [10.814, 0.811, 6.738]], "W": [[7.045, 1.672, 3.401], [0.753, 3.992, 1.95], [4.876, 9.309, 10.53], [6.922, 8.096, 8.318], [5.481, 2.819, 9.202], [9.93, 6.004, 6.319]], "Zn": [[1.044, 7.259, 10.572], [7.821, 6.963, 3.578], [3.272, 5.231, 5.76], [9.38, 8.881, 0.95], [6.476, 5.623, 10.967], [2.069, 10.526, 8.321], [6.109, 5.107, 7.222], [2.99, 2.665, 4.127], [4.448, 3.439, 1.519], [4.774, 7.958, 3.793]]}}, "structure_relaxed_by_dft": {"cubic_cell_side_angstrom": 11.115, "positions_angstrom": {"O": [[9.239, 10.143, 10.549], [1.122, 2.704, 3.114], [6.875, 3.424, 7.651], [8.587, 0.733, 7.963], [5.172, 7.938, 8.957], [2.487, 1.116, 9.07], [8.896, 9.925, 5.268], [2.061, 6.605, 5.144], [9.116, 5.77, 7.918], [1.69, 7.165, 1.242], [4.446, 2.451, 7.609], [0.065, 5.533, 10.016], [6.846, 6.899, 6.931], [6.99, 3.253, 4.662], [2.346, 9.935, 1.674], [3.837, 9.519, 3.987], [4.135, 2.838, 10.356], [2.231, 4.074, 8.672], [2.982, 6.28, 7.494], [1.117, 3.182, 0.003], [5.097, 5.007, 5.551], [0.959, 8.761, 4.008], [0.939, 0.653, 0.421], [8.225, 1.359, 0.203], [7.325, 6.774, 9.639], [6.715, 0.837, 5.371], [2.513, 3.419, 5.734], [2.941, 0.757, 3.928], [0.122, 4.892, 6.36], [8.653, 8.637, 8.229], [6.683, 3.658, 10.259], [6.138, 1.177, 9.251], [9.091, 8.199, 2.825], [10.68, 7.619, 6.089], [4.816, 4.876, 8.722], [5.021, 5.034, 0.822], [0.06, 10.483, 8.044], [4.701, 7.77, 0.471], [6.894, 2.867, 1.937], [10.752, 10.008, 1.889], [0.373, 2.388, 7.902], [6.338, 9.551, 7.095], [9.364, 3.687, 9.742], [3.649, 1.62, 1.451], [4.982, 10.397, 0.732], [0.785, 9.296, 10.695], [3.373, 9.706, 9.685], [2.427, 9.283, 6.656], [8.512, 1.029, 3.254], [6.611, 9.682, 9.847], [8.815, 5.724, 4.923], [2.466, 4.474, 1.605], [10.098, 3.493, 1.51], [0.669, 7.788, 8.576], [9.56, 2.097, 5.829], [6.43, 5.629, 3.349], [2.869, 6.191, 10.15], [0.149, 10.96, 4.906], [5.803, 0.423, 3.023], [4.721, 3.417, 3.473], [6.525, 8.393, 4.168], [0.365, 5.44, 2.958], [9.884, 7.627, 10.659], [1.824, 0.702, 6.514], [3.585, 6.646, 2.994], [8.24, 5.296, 0.566]], "Si": [[5.808, 4.436, 4.205], [0.954, 10.24, 0.908], [3.257, 5.377, 8.82]], "Sn": [[3.459, 6.174, 0.995], [6.956, 9.94, 5.276], [7.783, 2.036, 6.622], [3.911, 10.927, 2.424], [1.525, 7.539, 6.825], [9.173, 5.882, 9.977], [7.872, 0.224, 9.791], [2.445, 2.388, 7.42], [8.366, 3.278, 0.409], [10.207, 9.596, 3.815], [10.368, 9.111, 9.26], [0.23, 3.689, 9.388], [2.152, 10.373, 4.969], [2.484, 1.698, 10.95], [1.602, 7.041, 3.242], [10.761, 0.794, 6.715]], "W": [[6.97, 1.754, 3.393], [0.702, 3.926, 1.953], [4.856, 9.195, 10.481], [6.876, 8.124, 8.22], [5.465, 2.837, 9.116], [9.894, 5.985, 6.307]], "Zn": [[1.042, 7.213, 10.507], [7.844, 6.89, 3.597], [3.181, 5.175, 5.757], [9.376, 8.811, 0.99], [6.393, 5.672, 10.9], [2.076, 10.452, 8.325], [6.089, 5.162, 7.184], [2.95, 2.647, 4.059], [4.74, 3.275, 1.468], [4.805, 7.82, 3.761]]}}, "run_times": ["r²SCAN response to a field in our DFT code, 4 runs (99 to 101 atoms): 33 to 43 s each on one H100."]}